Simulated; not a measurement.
{"formula": "LaYS3", "space_group": "P2_1/m", "property": "effective masses", "method": {"name": "r²SCAN+rVV10 without spin–orbit coupling or phonons, as the bare bands' conductivity masses, averaged over each edge's carriers at 300 K", "program": "The DFT code and BoltzTraP2 26.3.1", "known_error": "In our tests against HSE06 with spin–orbit coupling, r²SCAN's mean masses were 8% off for the electrons of 12 semiconductors and 13% off for the holes of nine, which were mostly too light."}, "notes": ["A carrier's mass is the harmonic mean over directions.", "The distance to the next band is the least at one k-point, among the states within 0.1 eV of the edge.", "The remaining notes are on the crystal's structure and ground state.", "A crystal with this formula and space group has been made, but this one began from another, predicted structure, and needn't have the same arrangement of atoms.", "The gap in r²SCAN+rVV10 is typically 20 to 30% too narrow, by our tests."], "values": {"electron_mass_mₑ": 0.54, "electron_masses_by_direction_mₑ": {"along b": 0.38, "at 11° from c": 0.44, "at 11° from the normal to the bc plane": 1.5}, "electron_density_of_states_mass_mₑ": 0.61, "effective_density_of_conduction_states_at_300_K_per_cm3": 1.2e+19, "conduction_bottom_at": "Γ", "distance_to_the_next_conduction_band_eV": 0.77, "hole_mass_mₑ": 0.84, "hole_masses_by_direction_mₑ": {"at 15° from [10−1]": 0.39, "along b": 1.3, "at 15° from [101]": 5.2}, "hole_density_of_states_mass_mₑ": 1.6, "effective_density_of_valence_states_at_300_K_per_cm3": 5e+19, "valence_top_at": "Γ", "distance_to_the_next_valence_band_eV": 0.41}, "structure": {"cell": {"a": 7.911, "b": 4.001, "c": 7.915, "beta": 94.98}, "sites": [["La", "2e", 0.2287, 0.25, 0.3745], ["Y", "2e", 0.3264, 0.25, 0.852], ["S", "2e", 0.0262, 0.25, 0.6842], ["S", "2e", 0.613, 0.25, 0.3726], ["S", "2e", 0.679, 0.25, 0.9078]], "relaxed_in": "r²SCAN+rVV10", "starting_structure": "a calculated one from the Alexandria database"}, "ground_state": {"method": "r²SCAN+rVV10", "program": "dft", "energy_above_hull_meV_per_atom": 38, "magnetic_order": "none"}, "notes_on_the_results": {"notes": ["The remaining notes are on the crystal's structure and ground state.", "The crystal lies 38 meV per atom above another structure of this formula, one from the Materials Project in space group P2_1/m too but with its atoms arranged differently."]}, "run_times": {"this_property": ["r²SCAN+rVV10 single point with band energies, 5 runs (10 atoms, 40 k-points): from 8 s (bands at 66 k-points) to 13 s (bands at 320 k-points) on 16 vCPUs (AMD EPYC), summing to 53 s.", "r²SCAN+rVV10 single point with band energies (10 atoms, 40 k-points, bands at 14 k-points): 8 s on 4 vCPUs (AMD EPYC).", "BoltzTraP2, band interpolation and Boltzmann transport (10 atoms, 3 bands, 554 irreducible k-points): 32 s on 4 vCPUs (AMD EPYC).", "Together these used 17 vCPU-minutes."]}}